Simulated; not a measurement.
{"formula": "ScGaO3", "space_group": "P6_3/mmc", "property": "elastic stiffness", "method": {"name": "r²SCAN, from the stresses under strains of about 1% with the atoms relaxed, at 0 K", "program": "dft", "known_error": "In our tests of r²SCAN on semiconductors and insulators without moments, the bulk modulus was typically 6% from the measured one (167 crystals), and the shear modulus 4%, mostly too high (57)."}, "notes": ["The constants are the independent ones, in Voigt's notation, with x along a and y in the plane of a and b.", "The first three moduli are a polycrystal's, as Hill's means of Reuss's and Voigt's bounds, and they give the sound speeds and the Debye temperature. The hydrostatic bulk modulus is a single crystal's, in the limit of zero pressure. The minimum conductivity is Cahill's estimate of what vibrations alone would carry in the same solid fully disordered, at high temperature, and isn't the crystal's.", "An elastically stable crystal can still have unstable vibrations.", "The remaining notes are on the crystal's structure and ground state.", "The gap in r²SCAN is typically 20 to 30% too narrow, by our tests."], "caution": "The crystal's structure or ground state is in some doubt; see the notes after the results.", "values": {"bulk_modulus_GPa": 204, "shear_modulus_GPa": 92.9, "young_modulus_GPa": 242, "poisson_ratio": 0.3, "elastically_stable": true, "elastic_constants_GPa": {"C11": 321, "C12": 158, "C13": 146, "C33": 293, "C44": 115}, "density_g_per_cm3": 4.91, "hydrostatic_bulk_modulus_GPa": 203, "bulk_modulus_bounds_GPa": [203, 204], "shear_modulus_bounds_GPa": [91.5, 94.3], "universal_anisotropy_index": 0.16, "bulk_over_shear_modulus": 2.19, "young_moduli_along_x_y_z_GPa": [218, 218, 203], "linear_compressibilities_along_x_y_z_per_TPa": [1.51, 1.51, 1.91], "longitudinal_sound_speed_km_per_s": 8.16, "transverse_sound_speed_km_per_s": 4.35, "mean_sound_speed_km_per_s": 4.86, "debye_temperature_K": 650, "minimum_lattice_thermal_conductivity_W_per_m_K": 1.9}, "structure": {"cell": {"a": 3.286, "c": 11.755}, "sites": [["Sc", "2a", 0, 0, 0], ["Ga", "2c", "1/3", "2/3", 0.25], ["O", "2b", 0, 0, 0.25], ["O", "4f", "1/3", "2/3", 0.0841]], "relaxed_in": "r²SCAN", "starting_structure": "a calculated one from the Alexandria database"}, "ground_state": {"method": "r²SCAN", "program": "dft", "energy_above_hull_meV_per_atom": 14, "magnetic_order": "none"}, "notes_on_the_results": {"notes": ["The remaining notes are on the crystal's structure and ground state.", "The crystal lies 14 meV per atom above another structure of this formula, one from the Materials Project in space group P6_3cm."]}, "run_times": {"this_property": ["r²SCAN relaxation in a fixed cell for the elastic constants, 2 runs (10 atoms, 243 k-points, 3 steps): 12 to 14 s each on 4 vCPUs (AMD EPYC).", "r²SCAN relaxation in a fixed cell for the elastic constants, 2 runs (10 atoms, 243 k-points, 3 steps): 8 to 9 s each on 16 vCPUs (AMD EPYC).", "Together these used 6.3 vCPU-minutes."]}}